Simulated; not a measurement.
{"formula": "Sr3AgBi3", "space_group": "C2/m", "property": "electric field gradients and quadrupole couplings", "method": {"name": "r²SCAN+rVV10", "program": "dft", "known_error": "In our tests on 74 crystals, 83 quadrupole couplings of various elements lay typically 10% from the measured ones, and within 25% four times in five, though small ones can be far off."}, "notes": ["The gradients are for atoms at rest. Vzz is the tensor's principal value of largest size. A coupling is the size of eQVzz/h, for the isotope's tabulated quadrupole moment Q (Stone, IAEA, INDC(NDS)-0833, 2021, and for Bi arXiv:2503.19488). A site's number counts its element's sites in the structure's order. The gradients are calculated with harder PAW data than usual, which can change the gradients at elements other than Bi by about a tenth.", "Spin–orbit coupling is left out, which can move the gradients at and beside Bi. In our tests it moved some heavy elements' by next to nothing, and Bi's in Bi₂Se₃ by over half."], "caution": "Some of these results are doubtful; see the notes after them.", "structure": {"cell": {"a": 12.525, "b": 4.802, "c": 15.942, "beta": 103.76}, "sites": [["Sr", "4i", 0.0469, 0, 0.3959], ["Sr", "4i", 0.0776, 0, 0.9162], ["Sr", "4i", 0.2448, 0, 0.2274], ["Ag", "4i", 0.2724, 0, 0.6107], ["Bi", "4i", 0.3489, 0, 0.9193], ["Bi", "4i", 0.3523, 0, 0.4381], ["Bi", "4i", 0.4694, 0, 0.7626]], "relaxed_in": "r²SCAN+rVV10", "starting_structure": "a calculated one from the Alexandria database"}, "values": {"sites": {"Sr1": {"Vzz_1e21_V_per_m2": 2.89, "asymmetry": 0.7, "isotope": "87Sr", "quadrupole_coupling_size_MHz": 21.3, "highest_NQR_line_MHz": 3.41}, "Sr2": {"Vzz_1e21_V_per_m2": 1.74, "asymmetry": 0.67, "isotope": "87Sr", "quadrupole_coupling_size_MHz": 12.9, "highest_NQR_line_MHz": 2.06}, "Sr3": {"Vzz_1e21_V_per_m2": -3.85, "asymmetry": 0.58, "isotope": "87Sr", "quadrupole_coupling_size_MHz": 28.4, "highest_NQR_line_MHz": 4.6}, "Ag": {"Vzz_1e21_V_per_m2": 6.99, "asymmetry": 0.85}, "Bi1": {"Vzz_1e21_V_per_m2": 91.3, "asymmetry": 0.04, "Vzz_axis": "towards a neighbouring Bi", "isotope": "209Bi", "quadrupole_coupling_size_MHz": 932, "highest_NQR_line_MHz": 155}, "Bi2": {"Vzz_1e21_V_per_m2": -19.2, "asymmetry": 0.77, "Vzz_axis": "at 64° to its shortest bond (to Ag)", "isotope": "209Bi", "quadrupole_coupling_size_MHz": 196, "highest_NQR_line_MHz": 31.1}, "Bi3": {"Vzz_1e21_V_per_m2": 86.2, "asymmetry": 0.5, "Vzz_axis": "towards a neighbouring Bi", "isotope": "209Bi", "quadrupole_coupling_size_MHz": 880, "highest_NQR_line_MHz": 144}}}, "ground_state": {"method": "r²SCAN+rVV10", "program": "dft", "energy_above_hull_meV_per_atom": 70, "magnetic_order": "none"}, "notes_on_the_results": {"notes": ["By Löwdin's projections, Bi1's p orbital along the axis of Vzz holds 0.97 electrons, and the two across it 1.38 each on average; Bi2's p orbital along the axis of Vzz holds 1.33 electrons, and the two across it 1.27 each on average; Bi3's p orbital along the axis of Vzz holds 0.96 electrons, and the two across it 1.37 each on average. These counts move charge from anions to cations, so they compare only between sites with like neighbours, and to about 0.03 electron. In our tests such counts followed large changes of a gradient, but not always those of about 10%.", "At Sr1, Sr2, Sr3 and Ag, a coarser mesh of k-points may change the gradient by up to a quarter, or by 0.04 × 10²¹ V/m² where it is small.", "Where the asymmetry is near 1, Vzz's sign and axis say little.", "The remaining notes are on the crystal's structure and ground state.", "Spin–orbit coupling takes the ground state's density of states at the Fermi level from 0.11 to 0.21 per eV per atom."]}, "run_times": {"this_property": ["r²SCAN+rVV10 single point with electric field gradients, 2 runs (14 atoms, 800 eV cutoff): 75 s (200 k-points) and 2.5 min (432 k-points) on 16 vCPUs (Intel Xeon).", "r²SCAN+rVV10 single point (14 atoms, 200 k-points): 33 s on 16 vCPUs (AMD EPYC).", "Together these used 69 vCPU-minutes."]}}